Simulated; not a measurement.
{"formula": "K2BeF4", "space_group": "Pnma", "property": "orbital make-up of the electronic states", "method": {"name": "r²SCAN, with Löwdin's projections of the states", "program": "our DFT code", "known_error": "In our tests on 61 crystals, our DFT code and VASP agreed within 0.05 eV on a centre and 1 point on a share nine times in ten, but another choice of orbitals often changes a share by 10 to 60% of itself, and typically moves a centre by 0.1 eV, or by 0.3 for an early metal's d and 0.7 for a metal's p."}, "notes": ["Our DFT code projects the states on free atoms' orbitals, made orthogonal by Löwdin's method, and our own script averages over energy, so counts and shares are approximate.", "A shell's centre is the mean energy of the middle 80% of its filled states, over all its element's atoms, and its marks are the means around their 10% and 90% points. Its count includes its share of the bonds, so a formally empty shell has one too.", "What a shell has below the lowest energy that is counted, as in the 2s bands of N, O and F, is left out, so its count can be short.", "Energies are from the valence-band top, and states are counted down to −12 eV, or −17 for K 3p. A shell may have gaps between its marks, so its centre is a mean and needn't be a level. Weight in a distant band can pull a mark far out, and the centre too.", "The shares of the highest filled and the lowest empty state are means over any states that are degenerate with them. Those within 0.3 eV can differ, since a flatter band nearby can outweigh that state.", "The remaining notes are on the crystal's structure and ground state.", "The gap of a halide in r²SCAN is typically 25 to 35% too narrow, by our tests."], "caution": "Some of these results are doubtful; see the notes after them.", "values": {"filled_shells": {"K 3p": {"electrons_per_atom": 6.0, "centre_eV": -9.3, "lower_mark_eV": -9.6, "upper_mark_eV": -9.0}, "F 2p": {"electrons_per_atom": 5.7, "centre_eV": -1.12, "lower_mark_eV": -2.6, "upper_mark_eV": -0.2}}, "shares_within_0.3_eV_of_the_valence_band_top_percent": {"F 2p": 99, "the rest": 1}, "shares_within_0.3_eV_of_the_conduction_band_bottom_percent": {"F 2p": 1, "the rest": 99}, "shares_of_the_highest_filled_state_percent": {"F 2p": 100}, "shares_of_the_lowest_empty_state_percent": {"the rest": 100}}, "structure": {"cell": {"a": 7.285, "b": 5.614, "c": 9.803}, "sites": [["K", "4c", 0.0143, 0.25, 0.1907], ["K", "4c", 0.3425, 0.25, 0.9076], ["Be", "4c", 0.2657, 0.25, 0.5799], ["F", "4c", 0.1919, 0.25, 0.4308], ["F", "4c", 0.4772, 0.25, 0.5856], ["F", "8d", 0.1893, 0.0252, 0.6517]], "relaxed_in": "r²SCAN", "starting_structure": "a calculated one from the Materials Project"}, "ground_state": {"method": "r²SCAN", "program": "our DFT code", "energy_above_hull_meV_per_atom": 0, "magnetic_order": "none"}, "notes_on_the_results": {"notes": ["The highest energy at which K 3p holds most of the states is −8.86 eV, and the next band begins 5.75 eV above that.", "The rest of the states lies in shells that aren't named, such as most elements' outer s, or in no orbital, as between the atoms. At the conduction-band bottom it is so large that the named shells are a poor description. Most metals' empty p shells aren't projected on, so their neighbours' counts and shares take in part of that weight.", "The remaining notes are on the crystal's structure and ground state.", "The crystal's relaxation began in space group Pna2_1 with 28 atoms in the primitive cell, and ended within 0.03 Å of the higher symmetry of space group Pnma.", "Learned potentials relaxed some other structures of this formula and put them higher, and DFT didn't calculate them, so one may still be lower."]}, "run_times": {"this_property": ["Our DFT code, r²SCAN single point with density of states (28 atoms, 60 k-points, 480-point k-mesh for the density of states): 56 s on 16 vCPUs (AMD EPYC)."]}}